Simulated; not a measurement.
{"material": "Nb₂AlC on 4H-SiC(000-1)", "family": "contacts to silicon carbide", "design": {"semiconductor": "4H-SiC", "face": "(000-1)", "contact": "Nb2AlC"}, "name": "Nb₂AlC on 4H-SiC(000-1)", "semiconductor": "4H-SiC", "semiconductor_face": "(000-1)", "contact": "Nb2AlC", "contact_structure": "MAX phase", "contact_space_group": "P6_3/mmc", "spin": "none, so any magnetic order is left out", "terminating_element": null, "segregated_element": null, "method": "Periodic cells of alternating semiconductor and contact, each with two interfaces and its own orientation of the contact, which takes the strain. The learned potential PET-MAD chose each cell's endings and arrangement. Our DFT code then relaxed all but the semiconductor's middle in r²SCAN (PAW, 480 eV). A barrier joins r²SCAN's Fermi level to the bulk's HSE06 band edges through the electrostatic potential in that middle, with spin–orbit coupling in the valence edge. It is the named face's, and the interface energy is the mean of that face's and the opposite one's. The interface energy is against the bulk semiconductor and the strained contact, whose strain energy is the learned potential's, at the chemical potentials given, which are in the middle of any range that is left free, and against the pure element for any added atoms. That with no reservoir has each cell at the potentials that favour it least, of those that the two crystals allow. A relaxation has settled once its forces are under 0.12 eV/Å and the next step promises under 0.03 eV, or once they are under 0.35 eV/Å and two steps have gained under 0.03 eV.", "check_against_measurements": {"summary": "This method failed its comparison with measurements on such contacts. Against 8 published barriers of cleanly laid or reacted contacts on bare 6H-SiC, it was 0.39 eV off (root mean square), and 0.18 eV too high on average. Seven more, on oxygen-covered 3C-SiC, were 0.71 eV too low. Over all 15, the difference between two contacts was 0.51 eV off, which is worse than the 0.41 eV of predicting none, and had the right sign in only 12 of 23 pairs that differ by 0.2 eV or more. Most compounds, and interface energies, are unchecked. The calculated gaps are 0.11 to 0.14 eV under the measured ones in Hara's thesis (Kyoto University). So these values are this method's, and aren't known to be a real contact's.", "properties": {}}, "notes": ["with one cell, the barrier is that of the arrangement found, and another search could give a different one", "on this polar face the barrier is rough, as the potential's slope in the semiconductor's middle is followed in a straight line to the face", "every interface is clean and at 0 K; the search lets the outer 3 to 4 Å of each crystal mix, which for a reactive metal can take up most or all of the contact, as that may be only 11 Å thick", "the search is short and can miss the lowest arrangement, and the barriers have no image lowering or band bending", "the k-mesh is shifted to leave out the zone's centre, so states at a band's very edge aren't sampled; a negative barrier means that the Fermi level lies in the band, and its size is rough", "VASP supplied the band edges' small steps from the k-mesh to the true extrema, and the spin–orbit shift", "the search could add or remove outer atoms, so the element that meets the contact needn't be the one that usually ends this face"], "electron_barrier_eV": 0.67, "hole_barrier_eV": 2.47, "hse06_band_gap_eV": 3.14, "interface_energy_J_per_m2": 0.49, "interface_energy_with_no_reservoir_J_per_m2": 1.54, "values_are": "means over the cells", "cells_without_a_result": 0, "barrier_standard_error_eV": 0.27, "barrier_standard_error_is": "from the 0.27 eV by which such a contact's cells usually scatter", "chemical_potentials_against_the_elements_eV": {"Si": -0.36, "C": -0.36, "Nb": -0.54, "Al": -1.07}, "cells": [{"contact_face": "(0001)", "contact_strains_percent": [-0.9, -0.9], "area_angstrom2": 24.6, "formula": "C36Al6Nb18Si27", "electron_barrier_eV": 0.67, "hole_barrier_eV": 2.47, "interface_energy_J_per_m2": 0.49, "rough_electron_barrier_at_the_opposite_face_eV": 0.6, "k_mesh": [6, 6, 1], "largest_force_eV_per_angstrom": 0.058, "relaxation_settled": true, "thickest_mixed_layer_angstrom": 0.0, "contact_atoms": 33, "contact_atoms_over_3.6_angstrom_from_the_semiconductors": 24, "structure_from_the_learned_potential": {"lattice_angstrom": [[4.614, 2.664, 0.0], [-4.614, 2.664, 0.0], [-0.009, 1.761, 41.16]], "species": ["Nb", "Nb", "Nb", "C", "C", "C", "Nb", "Nb", "Nb", "Si", "Si", "Si", "C", "C", "C", "Si", "Si", "Si", "C", "C", "C", "Si", "Si", "Si", "C", "C", "C", "Si", "Si", "Si", "C", "C", "C", "Si", "Si", "Si", "C", "C", "C", "Si", "Si", "Si", "C", "C", "C", "Si", "Si", "Si", "C", "C", "C", "Si", "Si", "Si", "C", "C", "C", "Si", "Si", "Si", "C", "C", "C", "Nb", "Nb", "Nb", "C", "C", "C", "Nb", "Nb", "Nb", "Al", "Al", "Al", "Nb", "Nb", "Nb", "C", "C", "C", "Nb", "Nb", "Nb", "Al", "Al", "Al"], "cartesian_positions_angstrom": [[-1.535, 2.669, -14.905], [0.003, 5.333, -14.905], [1.541, 2.669, -14.905], [1.541, 4.445, -13.671], [-1.534, 4.445, -13.671], [0.003, 1.781, -13.671], [-1.534, 0.895, -12.392], [0.004, 3.558, -12.392], [-3.072, 3.558, -12.392], [-4.613, 2.666, -10.349], [1.539, 2.666, -10.349], [-1.537, 2.666, -10.349], [-1.538, 0.89, -9.766], [-3.076, 3.554, -9.766], [0.0, 3.554, -9.766], [-3.076, 3.553, -7.861], [-0.001, 3.553, -7.861], [3.075, 3.553, -7.86], [-0.001, 1.777, -7.262], [1.537, 4.441, -7.262], [-1.539, 4.441, -7.262], [-0.001, 1.777, -5.347], [1.538, 4.441, -5.347], [-1.538, 4.442, -5.347], [1.538, 0.89, -4.731], [-1.538, 0.889, -4.73], [-0.0, 3.553, -4.731], [1.538, 0.888, -2.832], [-1.538, 0.888, -2.832], [0.0, 3.552, -2.832], [-1.538, 2.664, -2.209], [0.0, 0.0, -2.209], [1.538, 2.664, -2.209], [-1.538, 2.664, -0.315], [0.0, 0.0, -0.315], [1.538, 2.664, -0.315], [1.538, 0.888, 0.315], [-1.538, 0.888, 0.315], [0.0, 3.552, 0.315], [1.538, 0.888, 2.203], [-1.538, 0.888, 2.203], [0.0, 3.552, 2.203], [0.0, 1.776, 2.826], [1.538, 4.44, 2.826], [-1.538, 4.44, 2.826], [0.0, 1.775, 4.715], [1.538, 4.439, 4.715], [-1.537, 4.439, 4.715], [1.538, 0.887, 5.357], [-1.538, 0.887, 5.357], [0.0, 3.551, 5.357], [-1.538, 0.886, 7.229], [-0.0, 3.55, 7.228], [-3.076, 3.55, 7.229], [1.538, 2.661, 7.868], [-1.538, 2.661, 7.868], [0.0, -0.003, 7.868], [1.539, 2.661, 9.748], [-4.613, 2.661, 9.748], [-1.537, 2.661, 9.748], [-1.537, 0.885, 10.404], [0.001, 3.549, 10.404], [-3.075, 3.549, 10.404], [-3.078, 1.775, 12.142], [-0.002, 1.775, 12.142], [3.073, 1.775, 12.142], [-0.005, 3.547, 13.433], [3.071, 3.547, 13.433], [1.533, 0.883, 13.433], [1.535, 2.658, 14.707], [-0.003, 5.322, 14.707], [-1.541, 2.658, 14.707], [-0.005, 1.769, 16.96], [1.533, 4.433, 16.96], [-1.543, 4.433, 16.96], [-1.54, 2.654, 19.215], [-0.002, 5.318, 19.215], [1.536, 2.654, 19.215], [-0.003, 3.541, 20.472], [-3.078, 3.541, 20.472], [3.073, 3.541, 20.472], [-0.001, 1.765, 21.725], [1.537, 4.429, 21.725], [-1.539, 4.429, 21.725], [-1.544, 2.653, 23.982], [-0.006, 5.316, 23.982], [1.532, 2.653, 23.982]]}, "structure_relaxed_in_r2scan": {"lattice_angstrom": [[4.614, 2.664, 0.0], [-4.614, 2.664, 0.0], [-0.004, 1.768, 41.264]], "species": ["Nb", "Nb", "Nb", "C", "C", "C", "Nb", "Nb", "Nb", "Si", "Si", "Si", "C", "C", "C", "Si", "Si", "Si", "C", "C", "C", "Si", "Si", "Si", "C", "C", "C", "Si", "Si", "Si", "C", "C", "C", "Si", "Si", "Si", "C", "C", "C", "Si", "Si", "Si", "C", "C", "C", "Si", "Si", "Si", "C", "C", "C", "Si", "Si", "Si", "C", "C", "C", "Si", "Si", "Si", "C", "C", "C", "Nb", "Nb", "Nb", "C", "C", "C", "Nb", "Nb", "Nb", "Al", "Al", "Al", "Nb", "Nb", "Nb", "C", "C", "C", "Nb", "Nb", "Nb", "Al", "Al", "Al"], "cartesian_positions_angstrom": [[-1.538, 2.66, -15.006], [0.0, 5.324, -15.006], [1.538, 2.66, -15.006], [1.538, 4.438, -13.769], [-1.538, 4.438, -13.769], [0.0, 1.775, -13.769], [-1.538, 0.889, -12.496], [0.0, 3.553, -12.496], [-3.076, 3.553, -12.496], [-4.613, 2.664, -10.397], [1.538, 2.664, -10.397], [-1.538, 2.664, -10.397], [-1.538, 0.888, -9.748], [-3.076, 3.552, -9.748], [0.0, 3.551, -9.748], [-3.076, 3.552, -7.871], [-0.001, 3.551, -7.871], [3.075, 3.551, -7.871], [-0.001, 1.776, -7.247], [1.538, 4.439, -7.247], [-1.538, 4.44, -7.246], [0.0, 1.776, -5.353], [1.538, 4.44, -5.353], [-1.538, 4.44, -5.352], [1.538, 0.888, -4.719], [-1.538, 0.888, -4.72], [-0.0, 3.552, -4.72], [1.538, 0.888, -2.832], [-1.538, 0.888, -2.832], [0.0, 3.552, -2.832], [-1.538, 2.664, -2.209], [0.0, 0.0, -2.209], [1.538, 2.664, -2.209], [-1.538, 2.664, -0.315], [0.0, 0.0, -0.315], [1.538, 2.664, -0.315], [1.538, 0.888, 0.315], [-1.538, 0.888, 0.315], [0.0, 3.552, 0.315], [1.538, 0.888, 2.203], [-1.538, 0.888, 2.203], [0.0, 3.552, 2.203], [0.0, 1.776, 2.826], [1.538, 4.44, 2.826], [-1.538, 4.44, 2.826], [-0.001, 1.775, 4.721], [1.537, 4.439, 4.721], [-1.539, 4.439, 4.721], [1.537, 0.887, 5.35], [-1.539, 0.887, 5.35], [-0.001, 3.55, 5.35], [-1.539, 0.886, 7.24], [-0.001, 3.55, 7.241], [-3.077, 3.55, 7.241], [1.537, 2.662, 7.86], [-1.539, 2.662, 7.86], [-0.001, -0.002, 7.86], [1.536, 2.661, 9.76], [-4.616, 2.661, 9.76], [-1.54, 2.661, 9.76], [-1.54, 0.886, 10.392], [-0.002, 3.55, 10.392], [-3.078, 3.55, 10.392], [-3.078, 1.766, 12.192], [-0.003, 1.766, 12.192], [3.073, 1.766, 12.192], [-0.003, 3.544, 13.463], [3.073, 3.544, 13.463], [1.535, 0.88, 13.463], [1.535, 2.663, 14.75], [-0.003, 5.327, 14.75], [-1.541, 2.663, 14.75], [-0.003, 1.767, 16.989], [1.535, 4.43, 16.989], [-1.541, 4.43, 16.989], [-1.541, 2.664, 19.243], [-0.003, 5.328, 19.243], [1.534, 2.664, 19.243], [-0.003, 3.543, 20.5], [-3.079, 3.543, 20.5], [3.072, 3.543, 20.5], [-0.004, 1.76, 21.758], [1.534, 4.423, 21.758], [-1.541, 4.423, 21.758], [-1.542, 2.653, 24.012], [-0.004, 5.317, 24.012], [1.534, 2.653, 24.012]]}}], "notes_on_the_results": {"notes": ["the search could add or remove atoms at the chemical potentials given, as if from a reservoir, and the interface energy includes what that gained; had the two crystals been their only source, with pure elements left over, the same cells would give 1.54 J/m², or less if those elements reacted in turn"]}, "run_times": ["structure search with the learned potential PET-MAD, 2 runs (87 to 223 atoms): 403 to 1,586 s each on 16 vCPUs (AMD EPYC, Intel Xeon).", "r²SCAN relaxation in our DFT code (87 atoms): 285 s on 16 vCPUs (Intel Xeon).", "r²SCAN single point in our DFT code (87 atoms): 184 s on 16 vCPUs (AMD EPYC)."]}